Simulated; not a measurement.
{"formula": "Cs2NaTlF6", "space_group": "Fm-3m", "property": "dielectric response", "method": {"name": "r²SCAN perturbation theory, at 0 K", "program": "dft", "known_error": "In our tests against measurements, in r²SCAN, electronic permittivities of main-group and closed-shell compounds were typically 4% too high (65 crystals), and static ones under 20 were 4% off (85, mostly measured at room temperature)."}, "notes": ["The indices and the reflectance, at normal incidence, hold well below the gap and above the vibrations, and the polarisability is by Clausius and Mossotti's relation.", "Tensors have x along a and y in the plane of a and b, and a Born tensor is that of the atom at its site's listed position, with a row for each direction of the field.", "The listed frequencies are harmonic, at Γ and transverse, with each degenerate set given once. Stability away from Γ wasn't calculated.", "The values leave out spin–orbit coupling.", "The remaining notes are on the crystal's structure and ground state.", "The gap of a halide in r²SCAN is typically 25 to 35% too narrow, by our tests."], "structure": {"cell": {"a": 8.99}, "sites": [["Cs", "8c", 0.25, 0.25, 0.25], ["Na", "4a", 0, 0, 0], ["Tl", "4b", 0.5, 0.5, 0.5], ["F", "24e", 0.2576, 0, 0]], "relaxed_in": "r²SCAN", "starting_structure": "a calculated one from the Materials Project"}, "values": {"static_permittivity": 7.23, "electronic_permittivity": 2.37, "ionic_permittivity": 4.86, "refractive_index": 1.54, "principal_refractive_indices": [1.539, 1.539, 1.539], "birefringence": 0.0, "reflectance_below_the_gap": 0.045, "electronic_polarisability_Å3_per_formula_unit": 13.6, "static_permittivity_tensor": [[7.23, 0, 0], [0, 7.23, 0], [0, 0, 7.23]], "electronic_permittivity_tensor": [[2.37, 0, 0], [0, 2.37, 0], [0, 0, 2.37]], "born_charges_e": [{"site": "Cs", "mean": 1.32}, {"site": "Na", "mean": 1.25}, {"site": "Tl", "mean": 2.99}, {"site": "F", "mean": -1.15, "tensor": [[-1.43, 0, 0], [0, -1.0, 0], [0, 0, -1.0]]}], "infrared_active_frequencies_cm-1": [81, 157, 197, 392], "permittivity_that_each_adds": [1.13, 3.01, 0.33, 0.39], "other_optical_frequencies_cm-1": [71, 90, 129, 181, 307, 456], "highest_polar_longitudinal_frequency_cm-1": 432}, "ground_state": {"method": "r²SCAN", "program": "dft", "energy_above_hull_meV_per_atom": 0, "magnetic_order": "none"}, "notes_on_the_results": {"notes": ["Of the 4.86 that the ions add to the mean permittivity, 3.01 comes from the vibration at 157 cm⁻¹ (kinetic energy 82% F and 16% Tl) and 1.13 from that at 81 cm⁻¹ (55% Cs and 34% Tl). The polar vibrations' mean frequency, weighted by what each adds and taken over inverse squares, is 126 cm⁻¹.", "The lowest optical vibration's kinetic energy is 100% Cs, and the highest one's 100% F.", "The structure's symmetry forbids piezoelectricity."]}, "run_times": {"this_property": ["r²SCAN DFPT Γ-point phonons, permittivity and Born charges with their ground state (10 atoms, 4×4×4 k-mesh, further k-points of its own for the field's response): 39 s on 4 vCPUs (AMD EPYC)."]}}